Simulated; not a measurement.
{"formula": "Ba2La(CO3)3F", "space_group": "P2_1/m", "property": "refractive index and optical absorption", "method": {"name": "r²SCAN by independent particles, moved to HSE06's gap, without excitons, local fields, phonons or spin–orbit coupling", "program": "dft", "known_error": "In our tests on 54 crystals with direct gaps over 1.2 eV, it missed the refractive index measured below the gap by 3% on average, while Abbe numbers were about a quarter too high, and absorption near the edge was often only half the measured."}, "notes": ["Local fields, which are strong in a molecule or a molecular ion, would lower the index most along its bonds, and can halve the birefringence, though they hardly changed a carbonate's. r²SCAN misplaces the f levels of La, so the transitions from or to them are unreliable.", "The onsets share the error of HSE06's gap. In our tests on 19 crystals other than halides to which it gave over 6 eV, HSE06 missed the measured gap, mostly an edge of absorption, by 0.65 eV on average, and was usually too narrow.", "Coordinates of k are in the reciprocal axes of the conventional cell.", "The remaining notes are on the crystal's structure and ground state.", "The gap in r²SCAN is typically 20 to 30% too narrow, by our tests."], "caution": "Some of these results are doubtful; see the notes after them.", "structure": {"cell": {"a": 6.656, "b": 5.118, "c": 13.144, "beta": 102.64}, "sites": [["Ba", "2e", 0.2152, 0.25, 0.4251], ["Ba", "2e", 0.2742, 0.25, 0.0835], ["La", "2e", 0.2262, 0.25, 0.7384], ["C", "2e", 0.6681, 0.25, 0.372], ["C", "2e", 0.7459, 0.25, 0.0718], ["C", "2e", 0.7856, 0.25, 0.7734], ["O", "2e", 0.611, 0.25, 0.799], ["O", "2e", 0.8083, 0.25, 0.3171], ["O", "2e", 0.8664, 0.25, 0.0086], ["O", "4f", 0.1221, 0.5338, 0.2375], ["O", "4f", 0.3215, 0.5322, 0.8989], ["O", "4f", 0.4016, 0.5309, 0.6039], ["F", "2e", 0.9814, 0.25, 0.5711]], "relaxed_in": "r²SCAN", "starting_structure": "a calculated one from the Materials Project"}, "values": {"refractive_index_at_long_wavelengths": 1.67, "electronic_permittivity": 2.8, "refractive_index_at_589_nm": 1.69, "refractive_index_at_589_nm_by_polarisation": {"at 40° from c": 1.59, "along b": 1.73, "at 28° from a": 1.74}, "birefringence_at_long_wavelengths": 0.139, "birefringence_at_589_nm": 0.145, "abbe_number": 72, "onset_of_direct_absorption_at_1_per_μm_eV": 6.95, "onset_above_band_gap_eV": 0.35, "onset_of_direct_absorption_at_10_per_μm_eV": 8.09, "direct_absorption_at_589_nm_per_μm": 0, "efficiency_of_an_ideal_solar_cell_0.5_μm_thick_by_direct_absorption_percent": 0.0}, "ground_state": {"method": "r²SCAN", "program": "dft", "energy_above_hull_meV_per_atom": 0, "magnetic_order": "none"}, "notes_on_the_results": {"notes": ["Every transition is moved up by 1.99 eV, which makes the least direct gap 6.80 eV, as in HSE06. The band gap in HSE06 is 6.60 eV, and without phonons nothing is absorbed between the two.", "The transition across r²SCAN's least direct gap, at the zone-boundary point k = (0.5, 0, −0.5), is forbidden or nearly so: its Kane energy 2|p|²/m is under 0.01 eV. The first transition at that point whose mean Kane energy is 1 eV or more lies 1.91 eV higher.", "Some polarisation reaches 1 per μm at 6.90 eV, and at 7.07 eV all of them do, a spread of 0.17 eV. The first polarisation lies along b and the last at 40° from a, 90° apart. In between, the strongest absorption falls back to 1.7 per μm, at 7.03 eV.", "Up to 14 eV, the mean ε₂, smoothed, has peaks of 4.5 at 9.8 eV and 3.0 at 12.6 eV.", "Spin–orbit coupling, which is left out, narrows the band gap by 0.06 eV, and may move the onsets by as much."]}, "run_times": {"this_property": ["HSE06 single point with band energies (32 atoms, 12 k-points, bands at 3 k-points): 25 s on 16 vCPUs (AMD EPYC).", "r²SCAN single point with independent-particle optics, 2 runs (32 atoms, 48 k-points): 18 s (1 k-point for the optics, 104 empty bands) and 6.4 min (139 empty bands) on 16 vCPUs (AMD EPYC).", "Together these used 1.9 vCPU-hours."]}}